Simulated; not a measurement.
{"formula": "TiNi", "space_group": "Pm-3m", "property": "relaxed structure and ground state", "method": {"name": "OFR2", "program": "VASP 6.6.1", "in_general": "The crystal is relaxed with density functional theory in VASP, a plane-wave PAW code, using OFR2, a meta-GGA functional that takes the density's Laplacian in place of the orbitals' kinetic energy, with spin. DFT starts from a learned potential's guess (PET-MAD or PET-OMat) where that lies near the starting structure, and from the starting structure too where the guess goes far. A few collinear magnetic orders are tried wherever a moment survives, and the relaxation keeps the starting symmetry unless such an order lowers it. All this is at 0 K, for perfectly ordered crystals, without zero-point energy, spin–orbit coupling, a Hubbard U or long-range dispersion forces. VASP gives the energies, forces and stresses, and our own optimiser moves the atoms and the cell, with the stress corrected for the finite cutoff. In our tests 14 of 17 magnets with up to four atoms gave a result, for 4 to 38 core-hours each, and most larger ones hadn't after three hours on 16 CPUs. Its stress missed its energy's slope by enough to move the volumes of elemental H, Mn and Fe by 4 to 5%, and its forces on Zr were noisy by up to 0.08 eV/Å. Two elements that it doesn't take here converged in it to energies that seem too low by over 0.1 eV per atom, and a compound could do the same.", "caveats": ["In our tests this functional took one or more elements, which it isn't run on, to energies that seem too low by over 0.1 eV per atom. A compound could do the same."]}, "structure": {"cell": {"a": 2.976}, "sites": [["Ti", "1a", 0, 0, 0], ["Ni", "1b", 0.5, 0.5, 0.5]], "relaxed_in": "OFR2", "starting_structure": "a calculated one from the Materials Project", "before_relaxation": {"space_group": "Pm-3m", "cell": {"a": 2.988}, "sites": [["Ti", "1a", 0, 0, 0], ["Ni", "1b", 0.5, 0.5, 0.5]]}}, "values": {"volume_Å3_per_atom": 13.18, "density_g_per_cm3": 6.71, "formation_energy_eV_per_atom": -0.357, "band_gap_eV": 0.0, "magnetic_order": "none"}, "notes_on_the_results": {"notes": ["Relaxed TiNi: space group Pm-3m, 2 atoms in the primitive cell, 13.18 Å³ per atom, 6.71 g/cm³", "Neighbours: Ti has 8 Ni at 2.58 Å and 6 Ti at 2.98 Å. Ni has 8 Ti at 2.58 Å and 6 Ni at 2.98 Å.", "Formation energy: −0.357 eV per atom, from hcp Ti (space group P6_3/mmc) and ferromagnetic fcc Ni (space group Fm-3m).", "Magnetism: no moments. No lower state came from starting with parallel or opposed spins.", "Band gap (OFR2): none, so it is a metal. The density of states at the Fermi level, averaged over about 0.1 eV, is 1.26 per eV per atom."]}, "run_times": {"this_calculation": ["VASP, OFR2 single point, 12 runs (light settings): from 22 s (2 atoms, 1,458 k-points) to 3.3 min (4 atoms, 1,024 k-points, spin-polarised) on 4 vCPUs, summing to 17 min.", "VASP, OFR2 single point (4 atoms, 1,024 k-points, spin-polarised, light settings): 2.0 min on 16 vCPUs (AMD EPYC).", "The learned potential PET-OMat, finite-difference Hessian to precondition DFT's relaxation, 2 runs (2 atoms): 9 to 10 s each on 4 vCPUs (AMD EPYC).", "VASP, OFR2 relaxation, 2 runs (2 atoms, 3 steps): 2.6 min (2,048 k-points) and 2.8 min (4,394 k-points) on 4 vCPUs (AMD EPYC).", "VASP, OFR2 single point with band energies (2 atoms, 13×13×13 k-mesh, bands at 146 k-points): 71 s on 4 vCPUs (AMD EPYC).", "Together these used 2.1 vCPU-hours."]}}